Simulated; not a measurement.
{"formula": "AgInGa2", "space_group": "C2/m", "property": "relaxed structure and formation energy", "method": {"name": "r²SCAN", "program": "dft", "known_error": "On alloys and other crystals with few anions or none in our tests, it missed measured formation enthalpies by 0.05 eV per atom and volumes by 1.5% on average. Its competing phases and elements may have used any of our builds. Put on one zero, their energies agreed within 0.13 meV per atom in nine of ten, but about one magnetic run in fifty ended in another state."}, "notes": ["A learned potential took the relaxation's first steps, and DFT finished it. No distortion of lower symmetry was looked for, except any that an order of spins or orbitals brings, so the crystal may be unstable against one.", "The hull is built from a list of measured and predicted phases of these elements, in the same method. Most of those were relaxed by a learned potential and then loosely by DFT, which in a few left the potential's cell as it was.", "In our tests the cohesive energies of 22 transition metals missed by 0.4 eV per atom on average, and a compound carries its elements' errors in proportion.", "The states at the Fermi level are averaged over about 0.1 eV.", "The formation energy is relative to fcc Ag, tetragonal In and α-Ga.", "Our list of phases has no other structure of this formula, so none was compared."], "structure": {"cell": {"a": 8.555, "b": 3.127, "c": 6.09, "beta": 95.81}, "sites": [["Ag", "2a", 0, 0, 0], ["In", "2c", 0, 0, 0.5], ["Ga", "4i", 0.2739, 0, 0.7948]], "relaxed_in": "r²SCAN", "before_relaxation": {"source": "a calculated one from the Alexandria database", "space_group": "C2/m", "cell": {"a": 8.698, "b": 3.142, "c": 6.134, "beta": 93.11}, "sites": [["Ag", "2a", 0, 0, 0], ["In", "2c", 0, 0, 0.5], ["Ga", "4i", 0.2747, 0, 0.7906]]}}, "values": {"formation_energy_eV_per_atom": 0.081, "energy_above_hull_meV_per_atom": 111, "cohesive_energy_eV_per_atom": 2.66, "band_gap_eV": 0.0, "states_at_fermi_level_per_eV_per_atom": 0.32, "unenhanced_sommerfeld_coefficient_mJ_per_K2_per_mol_of_atoms": 0.76, "density_g_per_cm3": 7.42, "volume_Å3_per_atom": 20.26, "magnetic_order": "none", "dimensions_of_bonding": 3, "is_polar": false, "nearest_neighbours_Å": {"Ag–Ga": 2.69, "In–Ga": 2.8}, "neighbours": {"Ag": "6 Ga (4 at 2.69 and 2 at 2.76 Å), 2 In at 3.04 Å and 2 Ag at 3.13 Å", "In": "6 Ga (2 at 2.80 and 4 at 3.18 Å), 2 Ag at 3.04 Å and 2 In at 3.13 Å", "Ga": "3 Ag (2 at 2.69 and 1 at 2.76 Å), 3 In (1 at 2.80 and 2 at 3.18 Å) and 4 Ga (2 at 3.01 and 2 at 3.13 Å)"}, "lowest_mixture_of_other_formulas": [{"formula": "Ga", "share_of_atoms": 0.5}, {"formula": "AgIn2", "space_group": "Fm-3m", "share_of_atoms": 0.3, "formation_energy_eV_per_atom": -0.066, "structure_is_by_analogy": true}, {"formula": "Ag3In", "space_group": "Pmmn", "share_of_atoms": 0.2, "formation_energy_eV_per_atom": -0.054, "structure_is_by_analogy": true}], "energy_above_that_mixture_meV_per_atom": 111}, "notes_on_the_results": {"notes": ["The AgIn₂ in the mixture lies 19 meV per atom below a measured form, which is in space group I4/mcm (COD 1509415).", "No moments survive from a start with parallel spins."]}, "run_times": {"relaxation_and_ground_state": ["The learned potential PET-MAD, first guess at the structure, which DFT may not use (4 atoms): 11 s on 4 vCPUs (AMD EPYC).", "r²SCAN single point, 3 runs (4 atoms): from 5 s (384 k-points, light settings) to 9 s (384 k-points, spin-polarised, light settings) on 4 vCPUs (Intel Xeon), summing to 20 s.", "r²SCAN relaxation, 2 runs (4 atoms): 8 s (480 k-points, 7 steps) and 44 s (2,916 k-points, 9 steps) on 16 vCPUs (Intel Xeon).", "r²SCAN single point with band energies (4 atoms, 600 k-points, bands at 733 k-points): 12 s on 16 vCPUs (Intel Xeon).", "Together these used 19 vCPU-minutes."]}}